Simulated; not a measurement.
{"formula": "RbOs2O6", "space_group": "Fd-3m", "property": "optical response and colour of a metal", "method": {"name": "r²SCAN", "program": "dft", "known_error": "In our tests on 21 metals, its reflectance near 633 nm missed the measured one by 4 percentage points in the median, but by 19 to 28 in copper, TiN and AuAl₂, and in an earlier test by 38 in VN."}, "notes": ["The spectrum is that of independent particles, without local fields or spin–orbit coupling. The free electrons' damping isn't calculated, but taken as 0.1 eV. The transitions between bands are smeared by 0.1 eV, and their lifetimes, which would smooth peaks and dips, are left out.", "A reflectance is a flat surface's at normal incidence, and the colour is that of its mirror reflection in daylight. They and ε are means over polarisations. The film is free-standing and has that mean ε, and the sunlight is AM1.5G. The sphere is far smaller than the wavelength, and a value for a range is a mean over photon energy. The dip is the lowest clear local minimum from 390 to 750 nm, and its place is only rough.", "These are the figures of the magnetic order that is given, and can change much with that order. The plasma energy and colour can be far off if the moments are false. Its magnetic order, with its orbitals, has less symmetry than the structure, and so adds to any difference between polarisations. Domains, or warmth, would average that part out.", "The remaining notes are on the crystal's structure and ground state.", "Without a U, r²SCAN can turn an insulating oxide or halide with moments into a metal.", "The magnetic orders were compared without spin–orbit coupling, which is strong on Os, and can change which is lowest.", "r²SCAN can give a metal moments that are too large, or that the real one lacks, and can choose the wrong order."], "caution": "Some of these results are doubtful; see the notes after them.", "structure": {"origin_choice": 2, "cell": {"a": 10.113}, "sites": [["Rb", "8a", 0.125, 0.125, 0.125], ["Os", "16d", 0.5, 0.5, 0.5], ["O", "48f", 0.434, 0.125, 0.125]], "relaxed_in": "r²SCAN", "starting_structure": "a measured one from the Crystallography Open Database"}, "values": {"unscreened_plasma_energy_of_free_electrons_eV": null, "lowest_plasmon_eV": null, "interband_onset_eV": null, "reflectance_percent": {"450 nm": 23, "550 nm": 22, "633 nm": 52, "650 nm": 59}, "permittivity_at_633_nm": {"ε1": -3.2, "ε2": 3.7}, "dip_in_reflectance": {"wavelength_nm": 520, "reflectance_percent": 12}, "interband_ε2": {"0.5 eV": 37, "0.75 eV": 24, "1 eV": 23, "1.25 eV": 19, "1.5 eV": 15, "2 eV": 3.6, "3 eV": 5.0, "5 eV": 2.4}, "plasmonic_quality_−ε1/ε2_at_633_nm": 0.86, "colour_CIELAB": {"L*": 60, "a*": 32, "b*": 10, "C*": 33}, "sunlight_absorbed_by_an_opaque_piece_percent": 54, "daylight_through_a_10_nm_film_percent": 74, "width_of_hyperbolic_range_eV": null, "absorption_of_a_small_sphere_in_water_um2_per_um3": {"400 to 700 nm": 30, "700 to 1350 nm": 9.2}, "mean_interband_ε2_from_800_to_2500_nm": 22}, "ground_state": {"method": "r²SCAN", "program": "dft", "energy_above_hull_meV_per_atom": 0, "magnetic_order": "antiferromagnetic"}, "notes_on_the_results": {"notes": ["In this method it is a semimetal, whose few free carriers depend on how the Fermi level is smeared. Their plasma energy comes out about 0.7 eV, which is too rough to count as a value, and the plasmon gets none either.", "Up to 8 eV, the mean ε₂ of the transitions between bands has local peaks of 6.2 at 3.2 eV, 3.9 at 4.6 eV, 3.5 at 5.6 eV and 3.0 at 6.9 eV. It is already over 1 at 0.3 eV, the lowest energy that is looked at, so no onset is given.", "At 633 nm, depending on the polarisation, the reflectance runs from 52 to 54%, a contrast of 3 points by the unrounded values.", "Between 0.5 and 5 eV, a small sphere of it in water absorbs with its most prominent peak at 1.97 eV, where its cross-section for each volume is 56 μm² per μm³ and ε is −3.1 + 3.4i. The sphere's plasmon needs ε₁ near −3.5 and a small ε₂.", "From 0.31 eV to 0.71 eV, ε₁ is negative for one polarisation and positive for another, and that is the widest of several such stretches. But to count as hyperbolic it has to be larger in size than ε₂ in both, and no such range is 0.05 eV wide. Within that stretch it comes nearest at 0.60 eV, where ε is −14 + 21i along a and 7.7 + 30i along b.", "The order of its spins splits polarisations that the structure makes alike, so its contrast between polarisations and any hyperbolic range may owe something to that order, and aren't given as values.", "The remaining notes are on the crystal's structure and ground state.", "In its magnetic order, a distortion shifts atoms by up to 0.08 Å, which is averaged out in the structure that is given.", "Spin–orbit coupling takes the ground state's density of states at the Fermi level from 0.25 to 0.33 per eV per atom."]}, "run_times": {"this_property": ["r²SCAN single point with independent-particle optics (36 atoms, 245 k-points, 198 empty bands, spin-polarised): 3.0 h on 16 vCPUs (AMD EPYC)."]}}